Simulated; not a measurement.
{"formula": "NbO(AsO4)", "space_group": "P4/n", "property": "point defect", "of": {"defect": "Mo on As's site"}, "method": {"name": "HSE06 supercell at one k-point, with the atoms held where r²SCAN left them after a search in PBEsol, and corrected for its size", "program": "VASP 6.6.1, with our DFT code for the band gap and the permittivities, and pydefect 0.10.1 for the correction"}, "notes": ["Charges from +1 to −1 were calculated, in a supercell of 84 atoms whose images lie 10.1 Å apart. There, at one mean-value k-point, away from Γ, VASP relaxed nine defect structures with PBEsol, and then, with r²SCAN, the best at each charge that the defect held. A relaxation stops, often at its first step in the second functional, once it is predicted to gain under 4 meV more in the first or 8 meV in the second, and that gain is counted. One that runs out of steps may have up to 50 meV left. The size correction (after Kumagai and Oba) uses a static permittivity of 7.8 to 16.2 by axis.", "Only the nearest neighbours are listed, so longer bonds may be left out.", "In such a compound of Nb, HSE06's gap may be too wide as well as too narrow, and the levels' depths err with it.", "The remaining notes are on the crystal's structure and ground state.", "In a wide-gap oxide of Ti, V, Nb, Ta, Mo or W, the gap in r²SCAN is typically 0 to 15% below the measured edge of absorption, by our tests."], "caution": "Some of these results are doubtful; see the notes after them.", "structure": {"origin_choice": 2, "cell": {"a": 6.569, "c": 4.083}, "sites": [["Nb", "2c", 0.25, 0.25, 0.2932], ["As", "2a", 0.25, 0.75, 0], ["O", "2c", 0.25, 0.25, 0.7257], ["O", "8g", 0.0464, 0.6974, 0.7675]], "relaxed_in": "r²SCAN", "starting_structure": "a calculated one, made by putting other elements into a structure from the Materials Project or the Crystallography Open Database and relaxing it with the learned potential PET-OMat"}, "values": {"host_band_gap_eV": 4.83, "stable_charges": [1, 0], "further_charges_may_be_stable": true, "transition_levels": [{"charges": "+1/0", "above_valence_band_eV": 3.84, "below_conduction_band_eV": 0.99}]}, "ground_state": {"method": "r²SCAN", "program": "our DFT code", "energy_above_hull_meV_per_atom": 0, "magnetic_order": "none"}, "notes_on_the_results": {"notes": ["VASP then ran HSE06 on two of the defect's structures and on the perfect cell, with the atoms held. Those are the states that were stable in r²SCAN or might become so, with any other spin that lay lowest in PBEsol but that neither of the two could hold, and the hybrid hasn't tested any other charge. The valence-band top is the perfect cell's highest level, moved by r²SCAN's step from its k-point to the true top, and the gap of 4.8 eV is HSE06's by our DFT code.", "As the Fermi level rises through the gap, the defect's charge goes from +1 to 0. (+1/0) lies 3.84 eV above the valence-band top and 0.99 eV below the conduction-band bottom. No negative state was found to be stable in the gap (but no starting structure put a second electron into the first one's distortion).", "Counting from the valence-band top, the study from r²SCAN's energies, in the same gap, has (+1/0) at 3.94 eV. That study's energy at a charge of 0 isn't plain r²SCAN's, whose self-interaction tends to spread a carrier. The trapped electron's energy is taken from its orbital, as calculated in the same structure without that carrier.", "At a charge of +1, it has 4 O at 1.76 Å, where As had 4 O at 1.68 Å. At a charge of 0, with one unpaired electron and 70% of the atoms' spin on one Mo, it has 4 O at 1.80 Å, where As had 4 O at 1.68 Å.", "At a charge of +1, HSE06 leaves a force of 1.1 eV/Å, net of any in the perfect cell, on an atom, so that state might gain up to some tenths of an eV by relaxing. With self-interaction taken out, the study in r²SCAN traps an electron 0.90 eV from the conduction-band bottom, at a charge of 0. Methods can differ by half an eV or more on such a carrier, even on one structure.", "Where Mo has a partly filled d or f shell, its levels are less sure, since its structures and spins come from semilocal functionals, and a hybrid too can misplace such a shell. At a charge of −1 the extra electrons spread widely from each of the search's usual starting structures that settled in PBEsol, whose conduction band lies too low. So three distorted starting structures were relaxed again at a k-point where that band lies 0.44 eV higher. None gave a settled structure with those electrons localised in the gap. A DX centre isn't ruled out."], "on_the_method": {"known_error": "Twenty donors' levels were 0.13 eV from measured ones on average, but the eight deeper than 0.1 eV were 0.3 off and the worst 1.2."}}, "run_times": {"this_property": ["Our DFT code, r²SCAN single point (14 atoms, 48 k-points): 6 s on 4 vCPUs (AMD EPYC).", "Our DFT code, HSE06 single point with band energies (14 atoms, 45 k-points, bands at 2 k-points): 24 s on 16 vCPUs (Intel Xeon).", "Our DFT code, r²SCAN single point with band energies (14 atoms, 128 k-points, bands at 4 k-points): 11 s on 4 vCPUs (Intel Xeon).", "Our DFT code, r²SCAN DFPT Γ-point phonons, permittivity and Born charges with their ground state (14 atoms, 48 k-points, further k-points of its own for the field's response): 87 s on 4 vCPUs (AMD EPYC).", "pydefect, finite-size charge corrections, 15 runs: 2 to 5 s each on 4 vCPUs, summing to 45 s.", "Its runs, timed or not, include those on the perfect crystal, and the semilocal search for the defect's structures."]}}